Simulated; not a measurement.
{"series": "on bare Rh(111): MoO₂Cl₂ loses one Cl after another, the first as it arrives from the gas", "what_changes": "the number of ligands already lost", "about": "These values are gathered from the members' own records, and the series may have further members that aren't given here. A pair of members is compared in the methods that have both. The methods disagree on it if two put it in opposite orders, each by more than any stated margin, and it's otherwise too close to tell if one is within that margin. Signs are counted likewise. A percentage is null where the mean size is within the margin. Agreement between methods doesn't show that they're right.", "quantities": [{"quantity": "the largest rise on the whole way from the reactants to the products, any desorption included, in eV", "methods_and_checks": [{"for": ["0"], "about": "Plane-wave PAW DFT on slabs in the DFT code, with no zero-point terms. A learned potential proposed the structures, r²SCAN+rVV10 converged them, and any other method is a single point on those. This sort of step missed our check against measurements. Against 10 barriers from the gas to the dissociation of H₂, CH₄ and NH₃ on elemental metals, derived from experiments, r²SCAN+rVV10 was off by 0.34 eV on average (55% of their mean size), and too low in 9. Of 24 differences over 0.3 eV between those cases, r²SCAN+rVV10 had the right sign in 24, and was off by 0.26 eV (35%) on average. Most of the references are for a rigid face, where ours relaxes. That of H₂ on Ru is on the way in from the gas, where ours is a later saddle. No precursor was checked. RPBE has no dispersion term, so can put a state that dispersion binds, as it does a large adsorbed molecule, far too high. The methods' agreement is therefore also counted without it."}, {"for": ["1"], "about": "Plane-wave PAW DFT on slabs in the DFT code, with no zero-point terms. A learned potential proposed the structures, r²SCAN+rVV10 converged them, and any other method is a single point on those. This sort of step hasn't been checked against measurements. Where 17 of our saddles' energies from the gas were set against experiments, mostly for small molecules on silicon and metals, r²SCAN+rVV10 was off by 0.38 eV on average (70% of their mean size), and too low in 16. On the same structures the error was 0.30 eV (55%) in rev-vdW-DF2, 0.28 eV (51%) in RPBE. The methods' agreement is therefore also counted without them."}], "members": [{"member": "0", "note": "No saddle was found. Its own record lists a doubt.", "r²SCAN+rVV10": 0.0}, {"member": "1", "note": "Its own record lists a doubt.", "r²SCAN+rVV10": 0.54, "rev-vdW-DF2": 0.52, "RPBE": 0.67}]}, {"quantity": "the reaction energy, in eV", "methods_and_checks": [{"for": ["0"], "about": "Plane-wave PAW DFT on slabs in the DFT code, with no zero-point terms. A learned potential proposed the structures, r²SCAN+rVV10 converged them, and any other method is a single point on those. This sort of step missed our check against measurements. Against 10 barriers from the gas to the dissociation of H₂, CH₄ and NH₃ on elemental metals, derived from experiments, r²SCAN+rVV10 was off by 0.34 eV on average (55% of their mean size), and too low in 9. Of 24 differences over 0.3 eV between those cases, r²SCAN+rVV10 had the right sign in 24, and was off by 0.26 eV (35%) on average. Most of the references are for a rigid face, where ours relaxes. That of H₂ on Ru is on the way in from the gas, where ours is a later saddle. No precursor was checked. RPBE has no dispersion term, so can put a state that dispersion binds, as it does a large adsorbed molecule, far too high. The methods' agreement is therefore also counted without it."}, {"for": ["1"], "about": "Plane-wave PAW DFT on slabs in the DFT code, with no zero-point terms. A learned potential proposed the structures, r²SCAN+rVV10 converged them, and any other method is a single point on those. This sort of step hasn't been checked against measurements. Where 17 of our saddles' energies from the gas were set against experiments, mostly for small molecules on silicon and metals, r²SCAN+rVV10 was off by 0.38 eV on average (70% of their mean size), and too low in 16. On the same structures the error was 0.30 eV (55%) in rev-vdW-DF2, 0.28 eV (51%) in RPBE. The methods' agreement is therefore also counted without them."}], "members": [{"member": "0", "note": "Its own record lists a doubt.", "r²SCAN+rVV10": -3.24, "rev-vdW-DF2": -2.66, "RPBE": -0.95}, {"member": "1", "note": "Its own record lists a doubt.", "r²SCAN+rVV10": 0.1, "rev-vdW-DF2": 0.09, "RPBE": 0.29}], "agreement": {"margin": 0.03, "rev-vdW-DF2 against r²SCAN+rVV10": {"on_each_member's_sign": {"agree": 2, "disagree": 0}, "on_each_pair's_order": {"agree": 1, "disagree": 0}, "mean_difference": 0.285, "mean_absolute_difference_as_percent_of_the_mean_size": 17.7, "mean_absolute_difference_in_changes_between_members_as_percent_of_their_mean_size": 17.7}, "RPBE against r²SCAN+rVV10": {"on_each_member's_sign": {"agree": 2, "disagree": 0}, "on_each_pair's_order": {"agree": 1, "disagree": 0}, "mean_difference": 1.24, "mean_absolute_difference_as_percent_of_the_mean_size": 74.3, "mean_absolute_difference_in_changes_between_members_as_percent_of_their_mean_size": 62.9}}}]}